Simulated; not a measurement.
{"formula": "Mg2Rh3Sn", "space_group": "Cmmm", "property": "optical response and colour of a metal", "method": {"name": "r²SCAN", "program": "dft", "known_error": "In our tests on 21 metals, its reflectance near 633 nm missed the measured one by 4 percentage points in the median, but by 19 to 28 in copper, TiN and AuAl₂, and in an earlier test by 38 in VN."}, "notes": ["The spectrum is that of independent particles, without local fields or spin–orbit coupling. The free electrons' damping isn't calculated, but taken as 0.1 eV. The transitions between bands are smeared by 0.1 eV, and their lifetimes, which would smooth peaks and dips, are left out.", "A reflectance is a flat surface's at normal incidence, and the colour is that of its mirror reflection in daylight. They and ε are means over polarisations. The film is free-standing and has that mean ε, and the sunlight is AM1.5G. The sphere is far smaller than the wavelength, and a value for a range is a mean over photon energy.", "The lowest plasmon is taken as the first energy at which ε₁ rises through zero with an ε₂ under 2, or under 5 if that zero is sharp. The strongest peak of energy loss can lie far higher. Over 8 eV ε₁ often grazes zero, so the plasmon can be many eV wide, and another zero could have counted. Its energy hasn't been tested against measurement."], "values": {"unscreened_plasma_energy_of_free_electrons_eV": 4.63, "least_unscreened_plasma_energy_over_polarisations_eV": 4.55, "polarisation_of_plasmon_and_onset": "none, as they are those of the mean ε", "lowest_plasmon_eV": 17.36, "interband_onset_eV": null, "reflectance_percent": {"450 nm": 54, "550 nm": 53, "633 nm": 55, "650 nm": 55}, "permittivity_at_633_nm": {"ε1": -2.1, "ε2": 19}, "interband_ε2": {"0.5 eV": 24, "0.75 eV": 26, "1 eV": 26, "1.25 eV": 24, "1.5 eV": 23, "2 eV": 18, "3 eV": 9.6, "5 eV": 8.1}, "plasmonic_quality_−ε1/ε2_at_633_nm": 0.11, "colour_CIELAB": {"L*": 78, "a*": 1, "b*": 0, "C*": 1}, "sunlight_absorbed_by_an_opaque_piece_percent": 43, "daylight_through_a_10_nm_film_percent": 26, "width_of_hyperbolic_range_eV": 0.0, "absorption_of_a_small_sphere_in_water_um2_per_um3": {"400 to 700 nm": 19, "700 to 1350 nm": 5.9}, "mean_interband_ε2_from_800_to_2500_nm": 25}, "structure": {"cell": {"a": 4.41, "b": 13.213, "c": 3.153}, "sites": [["Mg", "4i", 0, 0.3297, 0], ["Rh", "2c", 0.5, 0, 0.5], ["Rh", "4j", 0, 0.164, 0.5], ["Sn", "2a", 0, 0, 0]], "relaxed_in": "r²SCAN", "starting_structure": "a calculated one from the Alexandria database"}, "ground_state": {"method": "r²SCAN", "program": "dft", "energy_above_hull_meV_per_atom": 40, "magnetic_order": "none"}, "notes_on_the_results": {"notes": ["The free electrons' plasma energy is 4.63 eV (4.6 along a, 4.6 along b and 4.7 along c). The mean ε₁ first rises through zero at 1.24 eV, but with an ε₂ of 25 that is too damped to count as a plasmon. The lowest zero that is sharp, or has little loss, is the plasmon at 17.36 eV.", "Up to 8 eV, the mean ε₂ of the transitions between bands has a local peak of 8.1 at 5.0 eV. It is already over 1 at 0.3 eV, the lowest energy that is looked at, so no onset is given. A clear window, in which it stays under 1 just above the plasmon, is looked for only where the plasmon lies under 5 eV.", "At 633 nm, depending on the polarisation, it reflects 56% along a, 56% along b and 54% along c, a contrast of 2 points.", "Between 0.5 and 5 eV, a small sphere of it in water absorbs with its most prominent peak at 3.68 eV, where its cross-section for each volume is 57 μm² per μm³ and ε is −1.1 + 5.0i for the polarisation that absorbs most. The sphere's plasmon needs ε₁ near −3.5 and a small ε₂.", "From 5.09 eV to 6.00 eV, ε₁ is negative for one polarisation and positive for another, and that is the widest of several such stretches. But to count as hyperbolic it has to be larger in size than ε₂ in both, and no such range is 0.05 eV wide. Within that stretch it comes nearest at 5.32 eV, where ε is 0.57 + 7.1i along a, −1.0 + 7.1i along b and 2.7 + 7.1i along c.", "The remaining notes are on the crystal's structure and ground state.", "The crystal lies 40 meV per atom above another structure of this formula, one from OQMD in space group P-3m1."]}, "run_times": {"this_property": ["r²SCAN single point with independent-particle optics (6 atoms, 640 k-points, 160-point k-mesh for the optics, 87 bands, k·p interpolation between the k-points): 40 s on 4 vCPUs (AMD EPYC)."]}}